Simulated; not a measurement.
{"film": "amorphous InGaZnO₄ of low density (5.24 g/cm³)", "defect": "two H in an oxygen vacancy", "method": "Plane-wave PAW DFT in VASP 6.6.1, with the potentials In_d, Ga_d_GW, Zn, O and H, at 450 eV, in a periodic amorphous cell of about 72 metal atoms, made self-consistent at the one k-point (¼, ¼, ¼). Each run begins with a rough one in PBEsol, which in a charged cell gives a BRMIX warning, as it starts from neutral atoms. Every run is a single point at a structure that r²SCAN relaxed in our DFT code, in a cell that a learned potential had quenched. A defect's structure is a minimum from a search about one site. It needn't be the lowest there, nor its charge the stable one. The cell has one defect for about 100 O, and a uniform background cancels any charge. Its O are matched to the perfect film's by the least movement, which also names any vacant site, and a distance from the defect is from the nearest of that site and its H. r²SCAN and LAK are meta-GGAs, and HSE06 is a screened hybrid. A shift is a core electron's binding energy, as XPS sees it, less its element's mean in the perfect cell. An initial-state shift has no hole, and is that of the depth of r²SCAN's 1s level, for the metals too. A shift with the hole comes from the cost in total energy of taking an electron from one atom's O 1s, In 3d, Ga 2p or Zn 2p shell and out of the cell, while the valence electrons relax, without spin, and the atoms and the other core electrons are held. That cost less the 1s level's depth is set against its mean over eight O, or two atoms of that metal, drawn at random from the perfect cell, and the difference is added to the initial-state shift. A defect's cell is aligned with the perfect one on the levels of the half of the atoms that lie furthest from the defect. The atoms described are any hydroxyl's O, the nearest metal to any H on metal and, where electrons are trapped, the nearby metal or pair of metals whose spheres gain most s electrons in r²SCAN. Beside an H, those must also match the metals that hold the electrons in our DFT code. If that leaves no O or no metal, the most changed one is added, which is that within 4 Å whose 1s level the defect moves most, up or down. In, Ga and Zn count as bonded to O within 2.65, 2.35 and 2.5 Å, and to H within 2.45, 2.2 and 2.25, and H to O within 1.3.", "film's_making": "The film is modelled by 8 cubic, periodic and stoichiometric cells of 168 atoms, with no surface and no hydrogen of their own. A learned potential cooled each from a melt, at 10 K/ps from 1,900 to 700 K, in a swollen box that it then released, which left it less dense, with wider voids. r²SCAN relaxed the cells to zero pressure, though a cube keeps a shear stress of about 1 GPa, and aged them: it put a vacancy (neutral, and +2) or a proton at each O, or a hydride beside each metal atom, relaxed, undid that and relaxed again, and kept any form that was over 0.04 eV lower with no O–O or metal–metal bond. A wider search can still find lower ones. A sputtered or ALD film isn't made so, and its structure may differ.", "known_errors": "An initial-state shift can have the wrong sign beside a defect: in our first 450 or so defects, r²SCAN's hole added 0.4 to 1.0 eV at a hydroxyl, and took 0.3 to 1.0 eV from a metal with trapped electrons, 0.2 ± 0.1 from a hydride's metal and 0.1 ± 0.2 from an O beside a vacancy. Beside a charged defect that was alone, with no free carriers, the shifts would be roughly 0.2 eV higher for each positive charge and lower for each negative one, which can be 100% of them, and that isn't added. The few drawn atoms leave the zero of the shifts with a hole unsure by about 0.04 eV, or 8% of a shift of 0.5 eV. In five defects' cells, a cutoff of 600 eV or four k-points moved r²SCAN's shifts by at most 0.01 eV, or 2% of their mean size. Between gases, such shifts were within about 5% of those of PySCF with all electrons, though each metal had only two or three gases. No larger cell was tried, and no second code has repeated a film.", "lab_check": "Against hydroxyls' measured O 1s shifts in eight crystalline hydroxides and oxyhydroxides, r²SCAN's were 14% (0.16 eV) off on average, mostly too small, which passes our bar of 25%. LAK's and HSE06's were 12% off. In amorphous InGaZnO₄, ZnGa₂O₄ and ZnAl₂O₄, seven separations of O 1s from a metal's line, less the same in that metal's own oxide, were 92% (0.23 eV) off in r²SCAN, which misses that bar, though the sources themselves scatter by 0.1 to 0.3 eV. The shifts of metal–metal bonds in GaSe and InSe had the right sign and were 33% too small, but are too few for a test. No shift at a vacancy or a hydride was checked.", "series": "XPS shifts: pairs of H in oxygen vacancies in amorphous InGaZnO₄ of low density (5.24 g/cm³)", "cell": {"name": "cell 8, site 75", "atoms_with_no_defect": "In24 Ga24 Zn24 O96", "side_Å": 13.34, "film's_density_g/cm³": 5.24}, "charge": "0", "hydrogen_is": "two H on metals", "metals_about_the_vacant_site_in_the_perfect_film": "Ga2Zn", "atoms_within_4_Å_of_the_defect_or_described_below,_by_their_numbers_in_this_cell,_xyz_in_Å": "the vacant site: -0.16 0.03 0.14; H 167: 0.00 0.00 0.00; H 168: -1.21 -2.49 0.51; Ga 25: 1.26 -0.19 1.03; In 17: -2.13 -3.98 0.67; Ga 28: -0.92 -0.68 -1.45; O 150: -0.38 -2.36 -1.91; O 162: -2.62 -0.40 -0.88; O 75: 2.28 -1.46 0.11; O 138: -0.21 0.39 -2.72; O 135: -1.55 -4.03 2.80; O 120: -3.96 -2.81 1.24; O 108: 0.89 -0.67 2.73; Zn 61: -3.80 -2.02 -0.69; O 137: -1.98 2.43 0.29; O 157: 2.47 1.21 1.25; O 102: -3.11 -3.61 -1.58; O 128: -1.13 -5.31 -0.69; Zn 71: -3.18 1.21 1.26; O 111: 1.75 -4.09 -0.49; In 12: -1.28 -4.29 -2.54; Ga 30: 1.36 -3.05 -2.01; In 2: 1.81 0.35 -3.23; Ga 44: -4.20 -1.58 2.63; O 145: -3.18 -0.09 2.69; Ga 26: -0.16 -5.20 3.17; Zn 58: 3.66 -0.90 -1.20; O 106: 3.39 0.80 -1.95", "atoms": [{"line": "O 1s of atom 108", "is": "the most changed O within 4 Å", "neighbours_(and_how_many_O_each_metal_has)": "Ga at 1.80 Å (3 O), Zn at 1.93 Å (4 O), Zn at 1.95 Å (4 O)", "from_the_defect_Å": 2.88, "in_the_perfect_film": "Ga at 1.80 Å (4 O), Zn at 1.92 Å (4 O), Zn at 1.92 Å (4 O)", "moved_from_there_Å": 0.28, "initial-state_shift_in_r²SCAN_eV": -0.51, "of_which_the_change_from_the_perfect_film_eV": 0.43, "shift_with_the_hole_eV": {"r²SCAN": -0.32, "LAK": -0.33, "HSE06": -0.35}}, {"line": "Ga 2p of atom 25", "is": "the nearest metal to an H on metal", "neighbours": "O at 1.80, 1.86 and 1.88 Å; H at 1.64 Å; nearest metal Zn at 2.98 Å", "from_the_defect_Å": 1.64, "in_the_perfect_film": "O at 1.80, 1.81, 1.88 and 1.88 Å; nearest metal Zn at 3.06 Å", "moved_from_there_Å": 0.13, "initial-state_shift_in_r²SCAN_eV": 0.36, "of_which_the_change_from_the_perfect_film_eV": 0.75, "shift_with_the_hole_eV": {"r²SCAN": 0.16, "LAK": 0.16, "HSE06": 0.19}}, {"line": "In 3d of atom 17", "is": "the nearest metal to an H on metal", "neighbours": "O at 2.15, 2.21, 2.25, 2.30 and 2.48 Å; H at 1.76 Å; nearest metal Zn at 2.91 Å", "from_the_defect_Å": 1.76, "in_the_perfect_film": "O at 2.04, 2.07, 2.17, 2.18 and 2.34 Å; nearest metal Zn at 3.04 Å", "moved_from_there_Å": 0.25, "initial-state_shift_in_r²SCAN_eV": 0.1, "of_which_the_change_from_the_perfect_film_eV": -0.45, "shift_with_the_hole_eV": {"r²SCAN": -0.06, "LAK": -0.02, "HSE06": -0.1}}], "other_atoms_within_4_Å": {"columns": "the atom (and its neighbours), its distance from the defect in Å, its initial-state shift in r²SCAN, and the change in that from the perfect film, in eV", "rows": ["Ga 28 (3 O and 1 H, was 4 O) 1.85 0.59 0.73", "O 150 (InGa2) 2.57 0.09 0.14", "O 162 (Ga2Zn, was Ga2Zn2) 2.70 0.36 0.01", "O 75 (Ga2Zn) 2.71 0.24 0.14", "O 138 (InGaZn) 2.76 -0.03 0.17", "O 135 (InGa2) 2.78 0.37 -0.35", "O 120 (In2GaZn, was InGaZn) 2.86 0.40 0.25", "Zn 61 (4 O) 2.89 0.31 0.13", "O 137 (GaZn2) 3.02 -0.09 0.05", "O 157 (Ga2Zn) 3.02 0.16 0.18", "O 102 (In2Zn2) 3.04 0.27 -0.23", "O 128 (In3) 3.07 -0.14 -0.19", "Zn 71 (4 O) 3.43 0.04 0.12", "O 111 (InGa2) 3.52 0.31 0.15", "In 12 (5 O, was 6 O) 3.55 0.45 -0.06", "Ga 30 (4 O) 3.65 0.11 0.07", "In 2 (5 O) 3.72 -0.25 0.10", "Ga 44 (4 O) 3.77 0.27 0.05", "O 145 (Ga2Zn) 3.79 0.20 0.04", "Ga 26 (4 O) 3.94 0.30 -0.02", "Zn 58 (4 O) 3.96 -0.06 0.05", "O 106 (In2Zn) 3.99 -0.21 0.01"]}, "initial-state_shifts_in_r²SCAN_of_the_cell's_95_O": {"mean_change_from_the_perfect_film_of_the_14_within_4_Å_eV": 0.06, "greatest_eV": {"here": 0.76, "at_the_same_sites_in_the_perfect_film": 0.76}, "number_over_+0.8_eV": {"here": 0, "at_the_same_sites_in_the_perfect_film": 0}}, "mean_seconds_for_one_hole_on_16_vCPUs,_with_the_last_two_starting_from_r²SCAN's_orbitals": {"the start in PBEsol": 306, "r²SCAN": 521, "LAK": 598, "HSE06": 3205}, "run_times": ["r²SCAN ground state, with core levels and field gradients, in VASP, 2 runs (168 to 169 atoms): 573 to 614 s each on 16 vCPUs (AMD EPYC, Intel Xeon).", "single points with a core hole in r²SCAN, then LAK, then HSE06, in VASP, 3 runs (169 atoms): 3,724 to 5,392 s each on 16 vCPUs (AMD EPYC).", "LAK ground state, with core levels and field gradients, in VASP (169 atoms): 764 s on 16 vCPUs (Intel Xeon).", "HSE06 ground state, with core levels and field gradients, in VASP (169 atoms): 3,665 s on 16 vCPUs (AMD EPYC)."]}